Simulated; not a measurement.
{"formula": "LaCoN3", "space_group": "Cmmm", "property": "plasma frequency and Fermi velocity", "method": {"name": "r²SCAN", "program": "The DFT code and BoltzTraP2 26.3.1", "known_error": "In our tests on 28 metals, its plasma frequencies missed the measured ones by 13% in the median and were mostly too high, most of all in the magnets Fe and FeSn, at 1.7 and 2.6 times the measured."}, "notes": ["BoltzTraP2 interpolated the bands from 2592 irreducible k-points. The sums over the Fermi surface are at 300 K, without spin–orbit coupling. The plasma frequency is Drude's, unscreened. All electrons are taken to have one mean free path λ, which isn't calculated. Correlations that make electrons heavier are left out.", "These are the figures of the magnetic order that is given, and can change much with that order.", "The remaining notes are on the crystal's structure and ground state.", "r²SCAN can give a metal moments that are too large, or that the real one lacks, and can choose the wrong order.", "r²SCAN puts the magnetic metals Cr, Fe and Co too low in energy beside many of their compounds, so this crystal's energy above the hull may be too high."], "caution": "The crystal's structure or ground state is in some doubt; see the notes after the results.", "values": {"plasma_frequency_eV": 1.72, "rms_fermi_velocity_1e5_m_per_s": 2.75, "resistivity_times_mean_free_path_1e-16_ohm_m2": 53.0, "lowest_plasma_frequency_eV": 1.13, "highest_plasma_frequency_eV": 2.43, "resistivity_times_mean_free_path_along_best_axis_1e-16_ohm_m2": 32.1, "resistivity_times_mean_free_path_along_worst_axis_1e-16_ohm_m2": 101}, "structure": {"cell": {"a": 5.486, "b": 13.352, "c": 3.526}, "sites": [["La", "4i", 0, 0.1582, 0], ["Co", "4j", 0, 0.3525, 0.5], ["N", "4f", 0.25, 0.25, 0.5], ["N", "8q", 0.2241, 0.4543, 0.5]], "relaxed_in": "r²SCAN", "starting_structure": "a calculated one from the Alexandria database"}, "ground_state": {"method": "r²SCAN", "program": "dft", "energy_above_hull_meV_per_atom": 63, "magnetic_order": "antiferromagnetic"}, "notes_on_the_results": {"notes": ["The plasma frequency is 2.43 eV along b, 1.30 along a and 1.13 along c, with a root mean square of 1.72. On their own k-mesh, these sums have 0.19 states per eV and atom at the Fermi level.", "The resistivity times λ is 32.1 × 10⁻¹⁶ Ω m² along b, 64.7 along a and 101 along c, with a harmonic mean of 53.0.", "The remaining notes are on the crystal's structure and ground state.", "Another structure of this formula, one from the Materials Project in space group C2/m, lies 27 meV per atom below the crystal.", "The ground state's bands, in r²SCAN, touch or overlap only slightly, and that functional can close a real gap."]}, "run_times": {"this_property": ["r²SCAN single point with band energies, 14 runs (20 atoms, 360 k-points, spin-polarised): from 23 s (bands at 65 k-points) to 1.8 min (bands at 320 k-points) on 16 vCPUs, summing to 18 min.", "BoltzTraP2, band interpolation and Boltzmann transport, 5 runs (20 atoms, 14 bands): from 6 s (65 irreducible k-points) to 44 s (2,592 irreducible k-points) on 4 vCPUs (AMD EPYC), summing to 72 s.", "Together these used 4.9 vCPU-hours."]}}